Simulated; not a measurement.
{"step": "Ru(CH2CHCHCH2)(PhEt)* + O* → Ru(CH2CHCHCH)(PhEt)* + OH*", "abbreviations": {"PhEt": "ethylbenzene, C8H10"}, "face": "Ru(10-11)", "about": "Part of a network of reactions for the thermal atomic layer deposition of Ru on itself. The slab was cut from the crystal at rev-vdW-DF2's lattice (a = 2.711, c = 4.276 Å), and is 6.5 Å thick, with its lowest 50% of atoms held. In rev-vdW-DF2 its surface energy is 10% above that of the lowest face that was tried, (0001). In rev-vdW-DF2's tests of this slab with Cl, CO and an adatom, a finer k-mesh than the energies' moved an energy of adsorption by up to 0.02 eV (1.0%), a wider cell (where the site was the same) by 0.008 eV (0.4%), and more held layers by 0.09 eV (4.8%), where the percentages are of those energies' mean size.", "method": "Plane-wave PAW DFT in our DFT code. rev-vdW-DF2 made the structures and vibrations, from starts that learned potentials proposed, and r²SCAN+rVV10, optB88-vdW and RPBE are single points on those structures. optB88-vdW is close kin to rev-vdW-DF2, so their agreement shows little, and RPBE has no dispersion, so it binds large fragments too weakly. A star marks what is adsorbed. Each fragment is alone in its cell on a clean face, where a film that grows is crowded and rough. Energies are electronic, with no zero-point energy unless they say so. The slab is Ru96, with its lowest 48 atoms held, in a cell of 1.59 nm² by 25 Å, with a dipole correction. Its k-mesh is 2×2 shifted for structures and 2×2 shifted for energies, which are extrapolated from a Gaussian smearing of 0.2 eV. Each energy had a search for lower electronic states. rev-vdW-DF2's also tested for a magnet, and the other methods have spin only where it found one. Wavenumbers are with the slab held still, so by the reduced mass the stretch of a bond to one of its atoms is too low, by up to about half where that atom is much the lighter. Reactants and products are each at their lowest found, and apart, from runs that aren't among those timed here. For a metal complex that any cycle doses, a whole silane, H2, O2, O3 and N2O, that is only among the forms in which it lands from the gas. Atoms count as bonded within 1.22 times the sum of their covalent radii plus 0.1 Å, and hollows of different stacking aren't told apart.", "search": "The learned potential PET-MAD began 18 scans and 40 guesses with the bonds half made, and refined the lowest, which it also tried at 24 other places. Another learned potential climbed from 32 copies of the lowest tops. DFT tried 3 of the lowest paths, and a lower one may exist. Moves between sites and conformers are taken to be faster than the step. One calculator jumped between all these structures, which is the likely cause of any warning on its trajectory's energy.", "known_errors": ["Against 15 barriers of small molecules on Ru, Rh, Ir and NiAl, derived from measurements (three are those of functionals that match molecular beams, one of them RPBE), the mean absolute error was 0.41 eV (46% of the mean size) in rev-vdW-DF2, 0.50 (55%) in r²SCAN+rVV10, 0.35 (39%) in optB88-vdW and 0.16 (18%) in RPBE. On average rev-vdW-DF2 put the 7 from the gas 0.56 eV (77%) too low, the 5 splittings on the surface 0.29 eV (31%) too low and the 3 recombinations 0.28 eV (22%) too high. In rev-vdW-DF2, 29 differences between them of over 0.2 eV (0.87 on average) were 58% off, and 86% had the right sign. So rev-vdW-DF2 missed our pass mark (0.2 eV and 25%, with differences under 50% off and 85% right in sign). RPBE met it. Trends between faces are barely tested. No measured case had a halogen, a precursor or a large ligand, or was on Mo or a silicide.", "In all 26 whole reactions that were checked against tabulated enthalpies (of metal halides, carbonyls and RuO₄), all four methods put the way from the gaseous precursor to the film too far uphill, by a mean 1.6 to 1.9 eV a molecule (47% to 57% of the mean size). Their spread doesn't show this error, and how it's shared among the steps is unknown.", "A random 162 steps were searched again on PET-MAD alone, about three times as hard and from another seed. In rev-vdW-DF2 its top was over 0.1 eV lower (about 14% of a typical barrier) in 24, and that much higher in 11. Only 10 of the lower ones were converged saddles that lead to the products, and those were at most 0.5 eV lower.", "As a test of the program alone, VASP made r²SCAN+rVV10 single points on the same structures for 1099 steps of smaller fragments without spin. Its barriers differed from our DFT code's by a mean 0.004 eV (0.6% of their mean size), and by at most 0.03."], "outcome": "The top is a saddle that was converged on DFT's forces, with a negative curvature along its mode. DFT relaxations from its two sides gave the structures before and after it. Those could stop at 0.05 eV/Å, so either may be a shelf and no true minimum.", "top_above_the_reactants_eV": {"rev-vdW-DF2": 1.53, "r²SCAN+rVV10": 1.65, "optB88-vdW": 1.57, "RPBE": 1.57, "range": "0.12 eV, 8% of their mean size (0.12 eV without RPBE)"}, "reaction_energy_eV": {"rev-vdW-DF2": 0.53, "r²SCAN+rVV10": 0.5, "optB88-vdW": 0.54, "RPBE": 0.59, "range": "0.09 eV, 17% of their mean size (0.04 eV without RPBE)", "signs": "agree"}, "rates": {"about": "By transition-state theory, at kT/h over the highest in free energy of the top and the two sides, with no tunnelling, diffusion or count of equivalent paths. Where two fragments meet, a constant is per site, and is to be multiplied by both coverages. The adsorbate's atoms vibrate harmonically on a rigid slab, with imaginary modes and those under 50 cm⁻¹ raised to that, which understates the entropy of what is loosely bound.", "°C": [200, 300, 400], "forward": {"rev-vdW-DF2_zero_point_change_to_the_top_eV": -0.13, "rev-vdW-DF2_prefactor_over_the_top_at_300_°C_per_s": "1.3e+13", "log10_rate_constant_per_s": {"rev-vdW-DF2": [-1.9, 0.7, 2.6], "r²SCAN+rVV10": [-3.2, -0.3, 1.8], "optB88-vdW": [-2.3, 0.5, 2.4], "RPBE": [-2.4, 0.4, 2.3], "range": [1.3, 1.0, 0.8], "range_without_RPBE": [1.3, 1.0, 0.8]}}, "backward": {"rev-vdW-DF2_zero_point_change_to_the_top_eV": -0.11, "rev-vdW-DF2_prefactor_over_the_top_at_300_°C_per_s": "1.1e+13", "log10_rate_constant_per_s": {"rev-vdW-DF2": [3.5, 5.2, 6.4], "r²SCAN+rVV10": [1.9, 3.8, 5.2], "optB88-vdW": [3.2, 4.9, 6.1], "RPBE": [3.7, 5.3, 6.5], "range": [1.8, 1.5, 1.3], "range_without_RPBE": [1.6, 1.4, 1.2]}}}, "in_rev-vdW-DF2": {"apart": {"Ru(CH2CHCHCH2)(PhEt)*": "Ru to 5 Ru; C to 2 Ru (×2); C to 1 Ru (×6)", "O*": "O to 3 Ru", "Ru(CH2CHCHCH)(PhEt)*": "Ru to 4 Ru; C to 1 Ru (×7); C to 2 Ru", "OH*": "O to 3 Ru"}, "along_the_path": {"before": {"eV_against_the_top_on_the_structures_mesh": -1.31, "parting_C2–H3_Å": 1.12, "forming_H3–O30_Å": 2.82, "bonded": "Ru to 5 Ru; C to 2 Ru (×2); C to 1 Ru (×5); O to 3 Ru"}, "top": {"eV_against_the_top_on_the_structures_mesh": 0.0, "parting_C2–H3_Å": 1.46, "forming_H3–O30_Å": 1.28, "bonded": "Ru to 5 Ru; C to 2 Ru (×2); H to 1 Ru; C to 1 Ru (×5); O to 2 Ru"}, "after": {"eV_against_the_top_on_the_structures_mesh": -0.62, "parting_C2–H3_Å": 3.54, "forming_H3–O30_Å": 0.97, "bonded": "Ru to 5 Ru; C to 2 Ru; C to 1 Ru (×6); O to 3 Ru"}}, "at_the_top": {"bonds_to_the_slab_Å": {"Ru1–Ru(s)": [2.39, 2.41, 2.9, 2.9, 2.94], "C2–Ru(s)": [2.2, 2.22], "C5–Ru(s)": [2.15, 2.43], "H6–Ru(s)": [1.97], "C19–Ru(s)": [2.31], "C20–Ru(s)": [2.32], "C22–Ru(s)": [2.12], "C24–Ru(s)": [2.28], "C26–Ru(s)": [2.37], "O30–Ru(s)": [2.04, 2.05]}, "own_bonds_Å": {"C2–C5": 1.47, "C5–H6": 1.15, "Ru1–C7": 2.4, "C5–C7": 1.47, "Ru1–C9": 2.21, "C7–C9": 1.41, "C12–C16": 1.53, "C16–C19": 1.52, "C19–C20": 1.44, "C20–C22": 1.46, "C22–C24": 1.46, "C24–C26": 1.43, "Ru1–C28": 2.14, "C19–C28": 1.47, "C26–C28": 1.46}, "bader_charge_e": -1.33, "bader_charges_e": {"Ru1": 0.3, "C2": -0.4, "C5": -0.18, "C7": -0.08, "C9": -0.13, "C12": 0.03, "C16": 0.06, "C19": -0.09, "C20": -0.14, "C22": -0.1, "C24": -0.12, "C26": -0.11, "C28": -0.11, "O30": -0.93}, "work_function_eV": {"clean": 5.2, "with_it": 4.21}, "d_band_centre_of_the_bonded_atoms_when_clean_eV": -1.38, "largest_move_of_a_slab_atom_Å": 0.21, "wavenumbers_cm-1": "1596i 43 52 83 99 102 124 139 162 167 187 198 204 212 252 269 280 302 321 348 371 375 401 446 467 490 502 516 524 566 598 626 701 708 761 772 776 798 823 833 841 850 862 890 900 935 940 970 992 1017 1025 1035 1064 1074 1112 1116 1130 1158 1204 1214 1228 1249 1270 1276 1305 1318 1352 1354 1364 1367 1394 1401 1443 1447 1457 2374 2808 2895 2938 2954 2960 2966 2995 3001 3006 3014 3015 3018 3064 3097", "structure_Å": "Ru1 0.00 0.00 1.53; C2 3.02 -2.88 1.65; H3 3.36 -4.30 1.63; H4 3.59 -2.29 2.38; C5 1.57 -2.88 1.83; H6 1.08 -3.92 1.79; C7 0.78 -1.96 2.67; H8 -0.16 -2.38 3.03; C9 1.20 -0.73 3.23; H10 0.74 -0.41 4.17; H11 2.24 -0.40 3.09; C12 -3.69 -0.64 4.51; H13 -4.07 -1.59 4.93; H14 -4.51 0.09 4.52; H15 -2.90 -0.27 5.18; C16 -3.16 -0.87 3.09; H17 -2.37 -1.64 3.08; H18 -3.98 -1.26 2.46; C19 -2.63 0.41 2.47; C20 -3.59 1.35 1.94; H21 -4.65 1.07 2.06; C22 -3.30 2.77 1.83; H23 -4.07 3.47 2.19; C24 -1.90 3.18 2.00; H25 -1.72 4.25 2.18; C26 -0.94 2.26 2.53; H27 -0.03 2.68 2.98; C28 -1.33 0.92 2.93; H29 -1.03 0.60 3.94; O30 3.41 -5.57 1.45; Ru(s) 1.30 0.86 -0.28; Ru(s) -0.64 -1.42 -0.31; Ru(s) -0.74 2.46 0.18; Ru(s) -2.54 0.28 0.16; Ru(s) 1.99 -1.64 0.13; Ru(s) 4.04 -3.33 -0.24; Ru(s) 0.27 -3.83 0.01; Ru(s) -3.42 2.86 -0.29; Ru(s) 2.35 -5.49 -0.29; Ru(s) 4.90 -5.83 0.07"}}, "notes": ["Whatever has over nine atoms other than H is in a wider cell than the rest. Each energy is taken against its own cell's clean slab."], "notes_on_the_results": {"doubts": ["Ru(CH2CHCHCH2)(PhEt)* has a ring that lies on the slab, and holds its Ru by only one carbon, so it's well on the way to splitting."]}, "run_times": ["a search for a fragment's poses with the learned potential PET-MAD (125 atoms): 1,212 s on 16 vCPUs (AMD EPYC).", "a search for a step's saddles with the learned potential PET-MAD (126 atoms): 2,128 s on 16 vCPUs (Intel Xeon).", "rev-vdW-DF2 search for a saddle and its ends in our DFT code, with the learned potential PET-MAD choosing the steps, 2 runs (126 atoms): 1,295 to 1,918 s each on 16 vCPUs (AMD EPYC, Intel Xeon).", "rev-vdW-DF2 relaxation of a slab in our DFT code (96 atoms): 107 s on 16 vCPUs (Intel Xeon).", "rev-vdW-DF2 single point on a slab in our DFT code, with a search for lower electronic states, 3 runs (96 to 126 atoms): 45 to 1,137 s each on 16 vCPUs (AMD EPYC, Intel Xeon).", "r²SCAN+rVV10 single point on a slab in our DFT code, with a search for lower electronic states, 2 runs (96 to 126 atoms): 359 to 422 s each on 16 vCPUs (AMD EPYC, Intel Xeon).", "optB88-vdW single point on a slab in our DFT code, with a search for lower electronic states, 2 runs (96 to 126 atoms): 58 to 89 s each on 16 vCPUs (AMD EPYC).", "RPBE single point on a slab in our DFT code, with a search for lower electronic states, 2 runs (96 to 126 atoms): 39 to 109 s each on 16 vCPUs (AMD EPYC).", "searches for saddles and their ends with a learned potential, and not DFT (126 atoms): 42 s on one shared H100.", "rev-vdW-DF2 force constants of an adsorbate by finite differences in our DFT code, 5 runs (126 atoms): 1,435 to 4,446 s each on 16 vCPUs (AMD EPYC, Intel Xeon)."]}